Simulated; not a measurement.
{"film": "amorphous Ga–Zn oxide (Ga:Zn = 1:5)", "defect": "an oxygen vacancy", "series": "Oxygen vacancies in amorphous Ga–Zn oxide (Ga:Zn = 1:5), from site to site", "method": "Plane-wave PAW DFT in our DFT code, at the one k-point (¼, ¼, ¼) and at the film's own fixed lattice. r²SCAN found the structures, with the middle of a smooth cutoff at 330 eV in the searches and then at 540 eV. HSE06, DD-PBE0 and HISS are single points at those structures, at 510 eV. DD-PBE0 has 1/ε∞ = 0.288 of exact exchange, by the film's calculated ε∞, and HISS is a double range-separated hybrid. An even number of electrons was relaxed without spin, and then tested for a lower magnetic state in r²SCAN, but in the hybrids only at saddles with a narrow gap. \"HSE06, relaxed\" is no single point, but has each structure converged again in HSE06. At each charge DFT relaxed starting structures about the site, and for a full shell that stayed there a learned potential proposed more. The lowest form at the site was taken, which needn't be the lowest in the cell. Where hops were searched, it then settled, step by step, into any lower minimum that it reaches with its electrons kept, either over less than 0.2 eV or, if that minimum is no hop away, by a way no higher than its lowest hop. Values are for the settled form unless they say otherwise. A vacancy lies at that O site of the perfect film which is left over when all O are matched to those by the least movement, so it can move while trapped electrons stay on some of the same metals. An ionised one often settles at another site, and its main level then includes that move. Annealing, which wasn't done, would let an ionised one find lower sites and the glass close up further about it, and so raise its levels. A formation energy has the Fermi level at the conduction edge, counts O from ½O₂ and H from ½H₂ at rest, and has Kumagai and Oba's correction for a charge's images. A level (q/q′) is the Fermi level at which those charges tie. Levels are counted from the same method's conduction edge in the perfect cell, with its atoms at rest, so a negative one is in the gap and a positive one in the band. That edge is at Γ, from a 2×2×2 mesh. Electrons that spread over more than a quarter of the atoms are the band's, and give no value. Atoms' shares and charges, lengths and harmonic wavenumbers are r²SCAN's. A free energy adds the ideal gas and three modes for each atom that comes or goes, and no other change in the film's vibrations or edges. To see whether the glass itself had relaxed, each full shell's form was undone, with any missing O put back in the best of up to 25 holes. A form one hop away wasn't, and may include such a gain. It's the end of one of the lowest few hops, and others may end lower. In, Ga and Zn count as bonded to O within 2.65, 2.35 and 2.5 Å, and to H within 2.45, 2.2 and 2.25. A bond to O is broken or made if it passes that by 0.15 Å on both sides. Coordinates are in Å from the O, the vacant site, the H or the middle of two H.", "film's_making": "The film is modelled by 7 cubic, periodic and stoichiometric cells of 150 atoms, with no surface and no hydrogen of their own. A learned potential cooled each from a melt, at 30 K/ps from 1,900 to 700 K, at no pressure. Most compositions were cooled more slowly, but those like this one then tend to crystallise. 1 more of this film's cells was dropped for beginning to crystallise. r²SCAN relaxed the cells to zero pressure, though a cube keeps a shear stress of about 1 GPa, and aged them: it put a vacancy (neutral, and +2) or a proton at each O, or a hydride beside each metal atom, relaxed, undid that and relaxed again, and kept any form that was over 0.04 eV lower with no O–O or metal–metal bond. A wider search can still find lower ones. A sputtered or ALD film isn't made so, and its structure may differ.", "known_errors": "At 34 sites r²SCAN's search was repeated with twice the effort and another seed. Of their 60 forms, 49 kept their energy within 0.05 eV. Seven came out lower, by up to 0.4 eV (about 30% of r²SCAN's gap), and four higher, by up to 0.75. Forms in five compositions were relaxed again in cells eight times as large, in r²SCAN at the lower cutoff and with no new search. Some bare vacancies then gave their electrons to the band, and fell by 0.4 to 1.5 eV (30% of r²SCAN's gap or more), so the small cell can hold forms that a film wouldn't. They were all three neutral ones whose filled level lay within 0.3 eV of the conduction edge, three of 13 from there to 0.7, and seven of nine at +1 within 0.6, but none of 13 deeper forms. With electrons kept at the defect, 39 levels moved by 0.05 eV (root mean square; 4% of that gap), and 81 formation energies by 0.06, but 20 others, in which more than five atoms move over 0.5 Å, by 0.18 (15%). At the same structures, 16 r²SCAN levels differed in VASP by 0.04 eV, and 40 formation energies by 0.07 (root mean squares; 3 and 5% of the gap). From each method's conduction edge, 29 levels lay on average 0.57 eV higher in r²SCAN than in the RPA with G₀W₀'s edge, and 0.40 higher in HSE06 (19 and 14% of G₀W₀'s gap). DD-PBE0's and HISS's differed from the RPA's by 2 and 5% of it (root mean squares), though their gaps are 17% wider. Where the ionised vacancy barely stays at its site, how far it settles depends on the search. ", "lab_check": "We found no measured thermodynamic level or formation energy of this defect in an amorphous film, so those and their trends with composition are unchecked. In crystalline ZnO, each method makes the vacancy deep, with no stable +1 charge, as is observed. Its filled level's depth there was 32% (1.0 eV) less than its absorption peak's energy in HSE06, which misses our bar of 0.8 eV, and 9 to 11% less in DD-PBE0 and HISS. With no bar set, 53 neutral vacancies' filled levels in amorphous InGaZnO₄ were compared with the mean optical depths of states in two sorts of transistor, which were put down to vacancies only by comparison with DFT. On average HSE06's were 17 and 31% too shallow, DD-PBE0's 36 and 13% too deep, and HISS's within 15%. HSE06's gap of amorphous InGaZnO₄ is 21% under measured ones, and DD-PBE0's and HISS's are 8 to 9% over.", "cell": {"atoms": "Ga12 Zn60 O78", "side_Å": 12.34, "film's_density_g/cm³": 5.27}, "site": "cell 5, site 116 (GaZn3), an O that was chosen at random, apart from its cell's others", "that_O_in_the_perfect_film": {"its_metals_(and_how_many_O_each_has)": "Ga at 1.87 Å (4 O), Zn at 2.02 Å (4 O), Zn at 2.03 Å (4 O), Zn at 2.12 Å (5 O)", "Bader_charge_e": -1.31, "electron's_potential_energy_over_the_mean_at_O_eV": -0.05, "atoms_within_3.5_Å_xyz": "O 0.00 0.00 0.00; Ga -0.65 -1.74 0.20; Zn -0.48 1.82 -0.73; Zn 1.78 -0.90 -0.35; Zn 0.13 1.02 1.85; O 0.97 -2.60 0.34; O 0.11 2.76 0.86; O -1.85 0.96 2.16; O -1.51 -2.25 -1.40; O 1.71 -1.25 -2.24; O 1.45 -0.18 2.73; O -0.16 1.82 -2.61; O -1.89 -2.19 1.46; O 3.35 -0.45 0.62; Zn -0.20 -1.96 -2.85; O -2.37 2.48 -0.64"}, "cell's_gap_eV": {"r²SCAN": 1.3, "HSE06": 2.52, "DD-PBE0": 3.59, "HISS": 3.4, "HSE06, relaxed": 2.54}, "calculated_static_permittivity_in_the_correction": 11.1, "charges": [{"charge": "+2", "starting_structures": "27, of which 3 went to another place or bonding", "film's_change": {"furthest_move": "Ga by 1.22 Å", "move_over_0.5_Å": "1 Ga, 4 Zn and 4 O", "bonds_broken": "4 Zn–O", "bonds_made": "1 Ga–O and 2 Zn–O"}, "atoms_within_3.5_Å_xyz": "Zn 1.91 -1.29 -0.26; Zn 0.20 1.21 2.02; Zn -0.49 2.36 -0.79; O 0.50 2.64 0.75; O -1.76 0.99 2.06; O 1.64 -1.20 -2.14; O 0.98 -2.84 0.33; O 1.43 -0.17 2.68; Ga -0.84 -2.97 0.09; O -1.54 -2.26 -1.48; O -0.18 1.83 -2.54; O -1.77 -2.19 1.43; O 3.32 -0.38 0.59; Zn -2.86 -0.62 1.75; Zn 1.08 0.48 -3.23; Zn -0.27 -1.89 -2.89", "formation_energy_eV": {"r²SCAN": 3.67, "HSE06": 4.07, "DD-PBE0": 5.02, "HISS": 5.03, "HSE06, relaxed": 4.09}, "of_which_the_images'_correction_in_r²SCAN_eV": 0.47, "a_lower_form_one_hop_away": {"hop": "the vacancy moves", "barrier_in_r²SCAN_eV": 1.07, "formation_energy_eV": {"r²SCAN": 3.11, "HSE06": 3.46, "DD-PBE0": 4.4, "HISS": 4.43, "HSE06, relaxed": 3.47}}}, {"charge": "+1", "starting_structures": "8, of which 5 gave electrons to the conduction band", "trapped_electrons": {"of_the_highest_filled_level": "Ga with 3 O has 31% (and gains 0.54 e), Zn with 3 O has 6% (and gains 0.09 e)", "closest_of_those_metals": "Ga–Zn at 2.72 Å, against 2.63 in the perfect film"}, "film's_change": {"furthest_move": "Zn by 0.39 Å"}, "trapped_electrons'_Kohn–Sham_level_eV": {"r²SCAN": -0.88, "HSE06": -1.58, "DD-PBE0": -2.55, "HISS": -2.18, "HSE06, relaxed": -1.54}, "formation_energy_eV": {"r²SCAN": 4.62, "HSE06": 4.8, "DD-PBE0": 5.31, "HISS": 5.51, "HSE06, relaxed": 4.8}, "of_which_the_images'_correction_in_r²SCAN_eV": 0.15}, {"charge": "0", "starting_structures": "35, of which 3 gave electrons to the conduction band", "trapped_electrons": {"of_the_highest_filled_level": "Zn with 3 O has 19% (and gains 0.50 e), Zn with 3 O has 15% (and gains 0.37 e), Zn with 3 O has 11% (and gains 0.29 e)", "closest_of_those_metals": "Zn–Zn at 2.49 Å, against 2.78 in the perfect film"}, "film's_change": {"furthest_move": "Ga by 1.17 Å", "move_over_0.5_Å": "1 Ga, 5 Zn and 4 O", "bonds_broken": "6 Zn–O", "bonds_made": "1 Ga–O and 4 Zn–O"}, "atoms_within_3.5_Å_xyz": "Zn 1.25 -0.59 -0.25; Zn -0.32 1.68 -0.64; Zn 0.17 0.84 1.65; O 0.91 -2.55 0.27; O -1.74 0.95 2.13; O 1.65 -1.12 -2.14; O 0.21 2.83 0.91; Ga -0.86 -2.91 0.05; O 1.42 -0.25 2.73; O -0.16 1.87 -2.56; O -1.59 -2.30 -1.55; O -1.85 -2.22 1.41; O 3.20 -0.37 0.54; O -2.25 2.45 -0.61; Zn -0.24 -1.84 -2.86; Zn -2.89 -0.61 1.75; Zn 1.08 0.51 -3.25", "trapped_electrons'_Kohn–Sham_level_eV": {"r²SCAN": -0.53, "HSE06": -1.14, "DD-PBE0": -2.06, "HISS": -1.59, "HSE06, relaxed": -1.1}, "formation_energy_eV": {"r²SCAN": 4.04, "HSE06": 3.98, "DD-PBE0": 4.09, "HISS": 4.48, "HSE06, relaxed": 3.97}, "a_lower_form_one_hop_away": {"hop": "the vacancy moves", "barrier_in_r²SCAN_eV": 1.51, "formation_energy_eV": {"r²SCAN": 3.8, "HSE06": 3.67, "DD-PBE0": 3.75, "HISS": 4.05, "HSE06, relaxed": 3.67}}}], "level_(+2/0)_from_the_conduction_edge_eV": {"r²SCAN": 0.18, "HSE06": -0.04, "DD-PBE0": -0.46, "HISS": -0.28, "HSE06, relaxed": -0.06}, "that_level_with_the_lower_forms_one_hop_away_eV": {"r²SCAN": 0.34, "HSE06": 0.11, "DD-PBE0": -0.33, "HISS": -0.19, "HSE06, relaxed": 0.1}, "stable_charge_at_the_conduction_edge,_before_any_hop": {"r²SCAN": "+2", "HSE06": "0", "DD-PBE0": "0", "HISS": "0", "HSE06, relaxed": "0"}, "those_methods_agree_on_it": false, "levels_with_every_charge_at_the_chosen_site_eV": {"(+2/+1)": {"r²SCAN": 0.95, "HSE06": 0.73, "DD-PBE0": 0.3, "HISS": 0.48, "HSE06, relaxed": 0.72}, "(+1/0)": {"r²SCAN": -0.59, "HSE06": -0.82, "DD-PBE0": -1.22, "HISS": -1.03, "HSE06, relaxed": -0.83}}, "correlation_energy_U_there,_the_second_electron's_level_less_the_first's_eV": {"r²SCAN": -1.54, "HSE06": -1.54, "DD-PBE0": -1.52, "HISS": -1.51, "HSE06, relaxed": -1.54}, "notes": ["At charge +2, the film doesn't go back once the defect is undone, but in r²SCAN stays 0.25 eV over where it began.", "At charge 0, the film doesn't go back once the defect is undone, but in r²SCAN stays 0.12 eV over where it began.", "In HSE06 and relaxed HSE06, the other charge is the stable one after that hop."], "note_on_the_runs": "A run of rough relaxations has up to four, with the time of all and the steps of the longest.", "run_times": ["rough r²SCAN relaxations of a search, in our DFT code, 39 runs (149 to 150 atoms): 62 to 1,288 s each on 4 vCPUs (AMD EPYC, Intel Xeon).", "relaxations with a learned potential, and not DFT, 2 runs (149 atoms): 5 s each on one shared H100.", "r²SCAN relaxation and single point, in our DFT code, 6 runs (149 to 150 atoms): 142 to 535 s each on 8 vCPUs (AMD EPYC, Intel Xeon).", "single points in HSE06, DD-PBE0, HISS, with the search for lower states, in our DFT code, 2 runs (149 atoms): 51 to 54 s each on one H100.", "HSE06 relaxation and single point, in our DFT code, 2 runs (149 atoms): 20 to 28 s each on one H100.", "single points in HSE06, DD-PBE0, HISS, with the search for lower states, in our DFT code, 2 runs (149 to 150 atoms): 496 to 3,865 s each on 16 vCPUs (AMD EPYC, Intel Xeon 6975P-C).", "HSE06 relaxation and single point, in our DFT code, 2 runs (149 to 150 atoms): 290 to 3,462 s each on 16 vCPUs (AMD EPYC, Intel Xeon Platinum 8259CL).", "the molecule O₂ in each method, in our DFT code (2 atoms): 270 s on 8 vCPUs (AMD EPYC).", "r²SCAN force constants by finite differences, in our DFT code (150 atoms): 157 s on 8 vCPUs (AMD EPYC).", "single points in r²SCAN, HSE06, DD-PBE0, HISS, with the search for lower states, in our DFT code (150 atoms): 4,962 s on 16 vCPUs (Intel Xeon).", "single points in HSE06, with the search for lower states, in our DFT code (150 atoms): 33 s on one H100."]}